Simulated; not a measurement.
{"material": "amorphous B₂O₃ on GaAs", "family": "amorphous insulators on silicon, germanium and other cubic channels", "design": {"channel": "GaAs", "host": "B", "guest": null, "share": 0.1, "nitrogen": 0}, "what": "one periodic stack of amorphous B₂O₃ and GaAs(001), with two interfaces", "formula": "Ga48As40B66O111", "method": "A stack is periodic, with two abrupt interfaces on GaAs(001), and has no native oxide, interlayer, hydrogen or fixed charge. Both of the channel's faces end in Ga. The insulator has just enough extra anions to take the electrons of the faces' cut bonds. The insulator was melted and quenched between the faces by the learned potential PET-MAD, with every mass set to 25 u, under restraints that keep the channel whole, its back bonds free of anions, the anions apart and the film unpolarised. Then r²SCAN relaxed it for up to about eight steps at one k-point, with the channel's inner planes held, and lined up the two sides by the potentials at their atoms. The insulator's edges are medians over 6 cells of the glass alone, which PET-MAD quenched and r²SCAN relaxed. They are from PBE0 with 1/ε∞ of exact exchange, in one snapshot of PET-MAD's zero-point and 300 K vibrations. The channel's edges are HSE06's at r²SCAN's lattice, with the valence edge raised as spin–orbit coupling raises r²SCAN's. The code is our DFT code, but for the channel's lattice and spin–orbit shift and the glass's ε∞, which are VASP's.", "check_against_measurements": {"summary": "This method failed its check, against internal photoemission from one group on 12 channels and photoemission from seven groups on silicon. Between channels, a change in the insulator's conduction edge over the channel's valence edge was 0.68 eV off (root mean square), where 0.5 was allowed and predicting no change gives 0.70. A change of insulator was 0.69 eV off for electrons, against 0.64, and 0.87 for holes, against 0.92. Without silica, both were about twice as far off as predicting no change. Against internal photoemission, the conduction edges of insulators other than silica lay 0.5 eV too low on silicon, on average, and 0.5 eV too high on germanium. Barriers for holes were 0.7 eV too high on average, and Al₂O₃'s and HfO₂'s on silicon 0.9 to 2.3 eV too high. Nine of the alloy channels weren't compared, SiGe among them. The channel's gap, which the barrier for electrons subtracts, is unchecked, as are the density, the permittivity and the bonds.", "properties": {}}, "caveats": ["The potential feels no long-range field, and it sets where the ions near the interface end up, and so the interface's dipole. Melting eight pairs again in r²SCAN moved their mean barriers by up to 0.7 eV, and the standard errors leave that out.", "A stack has a gap if r²SCAN gives it over 0.3 eV at its one k-point. The others are averaged in, and the mean is unsound if they are the majority.", "By our own rule, a cell is partly crystallised if its cations' strongest Bragg peak is over half a perfect crystal's. Glassy ones have 0.15 to 0.4 of it, and some lie between.", "The hybrid's gaps of these glasses can miss those of real films by about 2 eV either way. Silica's is 9.9 eV against a measured 8.9 (Afanas'ev and Stesmans, 2000)."], "this_stack": {"electron_barrier_ev": 4.41, "hole_barrier_ev": 4.742, "r2scan_gap_at_one_k_point_ev": 1.923}, "mean_of_all_stacks": {"electron_barrier_ev": 3.927, "hole_barrier_ev": 5.225, "percent_with_a_gap": 100.0}, "partly_crystallised": false, "strongest_bragg_peak_of_the_cations": 0.15, "mean_atom_of_the_channel_faces": {"bonds_to_insulator_anions": 2.062, "bonds_to_insulator_cations": 0.062, "bonds_along_the_face": 0.0, "share_with_under_four_bonds": 0.062}, "largest_force_left_ev_angstrom": 0.206, "quench_ps": 13.8, "structure_from_learned_potential": {"lattice_angstrom": [[11.336, 0.0, 0.0], [0.0, 11.336, 0.0], [0.0, 0.0, 34.032]], "sites_fractional": [["Ga", 0.9926, 0.9883, 0.4176], ["Ga", 0.2395, 0.2813, 0.4191], ["Ga", 0.0121, 0.5016, 0.4165], ["Ga", 0.2342, 0.7349, 0.4204], ["Ga", 0.5053, 0.0089, 0.4017], ["Ga", 0.7199, 0.2317, 0.4135], ["Ga", 0.5162, 0.5004, 0.4224], ["Ga", 0.7348, 0.732, 0.4212], ["As", 0.1185, 0.3765, 0.3705], ["As", 0.3687, 0.1469, 0.3746], ["As", 0.1316, 0.8767, 0.3763], ["As", 0.3767, 0.6207, 0.3796], ["As", 0.6223, 0.3781, 0.3732], ["As", 0.8718, 0.1204, 0.3766], ["As", 0.6344, 0.8663, 0.3724], ["As", 0.8744, 0.6248, 0.3787], ["Ga", 0.9957, 0.2451, 0.3327], ["Ga", 0.2532, 0.0054, 0.334], ["Ga", 0.0003, 0.7536, 0.3348], ["Ga", 0.2531, 0.5025, 0.3336], ["Ga", 0.4993, 0.2549, 0.3318], ["Ga", 0.7533, 0.9974, 0.3324], ["Ga", 0.4981, 0.7456, 0.3342], ["Ga", 0.7533, 0.5005, 0.3338], ["As", 0.125, 0.125, 0.2915], ["As", 0.375, 0.375, 0.2915], ["As", 0.125, 0.625, 0.2915], ["As", 0.375, 0.875, 0.2915], ["As", 0.625, 0.125, 0.2915], ["As", 0.875, 0.375, 0.2915], ["As", 0.625, 0.625, 0.2915], ["As", 0.875, 0.875, 0.2915], ["Ga", 0.0, 0.0, 0.2498], ["Ga", 0.25, 0.25, 0.2498], ["Ga", 0.0, 0.5, 0.2498], ["Ga", 0.25, 0.75, 0.2498], ["Ga", 0.5, 0.0, 0.2498], ["Ga", 0.75, 0.25, 0.2498], ["Ga", 0.5, 0.5, 0.2498], ["Ga", 0.75, 0.75, 0.2498], ["As", 0.125, 0.375, 0.2082], ["As", 0.375, 0.125, 0.2082], ["As", 0.125, 0.875, 0.2082], ["As", 0.375, 0.625, 0.2082], ["As", 0.625, 0.375, 0.2082], ["As", 0.875, 0.125, 0.2082], ["As", 0.625, 0.875, 0.2082], ["As", 0.875, 0.625, 0.2082], ["Ga", 0.0, 0.25, 0.1666], ["Ga", 0.25, 0.0, 0.1666], ["Ga", 0.0, 0.75, 0.1666], ["Ga", 0.25, 0.5, 0.1666], ["Ga", 0.5, 0.25, 0.1666], ["Ga", 0.75, 0.0, 0.1666], ["Ga", 0.5, 0.75, 0.1666], ["Ga", 0.75, 0.5, 0.1666], ["As", 0.125, 0.125, 0.1249], ["As", 0.375, 0.375, 0.1249], ["As", 0.125, 0.625, 0.1249], ["As", 0.375, 0.875, 0.1249], ["As", 0.625, 0.125, 0.1249], ["As", 0.875, 0.375, 0.1249], ["As", 0.625, 0.625, 0.1249], ["As", 0.875, 0.875, 0.1249], ["Ga", 0.9993, 0.0017, 0.0822], ["Ga", 0.2552, 0.2479, 0.0814], ["Ga", 0.0028, 0.4984, 0.083], ["Ga", 0.2459, 0.7537, 0.0845], ["Ga", 0.4998, 0.0049, 0.0836], ["Ga", 0.7481, 0.2491, 0.0846], ["Ga", 0.4995, 0.5012, 0.0855], ["Ga", 0.753, 0.7479, 0.084], ["As", 0.1131, 0.3593, 0.0404], ["As", 0.3968, 0.139, 0.0385], ["As", 0.1309, 0.8805, 0.0416], ["As", 0.3708, 0.6222, 0.0453], ["As", 0.6246, 0.3808, 0.0447], ["As", 0.8644, 0.124, 0.0422], ["As", 0.6223, 0.8716, 0.0455], ["As", 0.8906, 0.6396, 0.0415], ["Ga", 0.9532, 0.2612, 0.9968], ["Ga", 0.2723, 0.9993, 0.0047], ["Ga", 0.0218, 0.7562, 0.9951], ["Ga", 0.2278, 0.5064, 0.0092], ["Ga", 0.5179, 0.2777, 0.9931], ["Ga", 0.753, 0.9827, 0.0032], ["Ga", 0.4798, 0.7648, 0.0072], ["Ga", 0.7855, 0.4794, 0.0141], ["O", 0.9671, 0.422, 0.673], ["O", 0.0143, 0.3416, 0.9024], ["O", 0.2615, 0.7816, 0.5976], ["O", 0.2071, 0.843, 0.7449], ["B", 0.3126, 0.7418, 0.8198], ["O", 0.4157, 0.2392, 0.6824], ["O", 0.6411, 0.6583, 0.6902], ["O", 0.8678, 0.3891, 0.9831], ["B", 0.0181, 0.8271, 0.67], ["B", 0.4281, 0.0957, 0.4906], ["B", 0.5336, 0.402, 0.5585], ["O", 0.3318, 0.2213, 0.8397], ["B", 0.6261, 0.901, 0.8644], ["O", 0.5747, 0.9236, 0.8291], ["B", 0.0988, 0.5333, 0.7419], ["O", 0.6154, 0.1599, 0.5664], ["O", 0.6076, 0.5822, 0.8806], ["B", 0.3515, 0.3137, 0.7036], ["O", 0.1468, 0.5894, 0.4378], ["B", 0.8061, 0.9749, 0.5382], ["B", 0.5662, 0.513, 0.9094], ["O", 0.927, 0.2434, 0.494], ["B", 0.5477, 0.6837, 0.4764], ["B", 0.7969, 0.7115, 0.8034], ["O", 0.3808, 0.367, 0.7397], ["B", 0.3096, 0.1029, 0.5918], ["B", 0.9439, 0.9838, 0.717], ["O", 0.0749, 0.5223, 0.6329], ["O", 0.2672, 0.5093, 0.9528], ["B", 0.375, 0.6602, 0.6637], ["O", 0.7344, 0.8836, 0.5307], ["B", 0.2119, 0.775, 0.6342], ["B", 0.8869, 0.2617, 0.6081], ["O", 0.1454, 0.6385, 0.9816], ["B", 0.8943, 0.8595, 0.9488], ["B", 0.5155, 0.1452, 0.5875], ["B", 0.9951, 0.4272, 0.6329], ["B", 0.5722, 0.0303, 0.8103], ["O", 0.4434, 0.6259, 0.4834], ["B", 0.3676, 0.3334, 0.8309], ["O", 0.1753, 0.2188, 0.9173], ["O", 0.7523, 0.294, 0.902], ["B", 0.4755, 0.6573, 0.7819], ["O", 0.8333, 0.8098, 0.608], ["B", 0.8452, 0.7329, 0.6391], ["B", 0.9039, 0.8077, 0.4735], ["O", 0.4731, 0.4748, 0.5831], ["O", 0.873, 0.882, 0.9886], ["B", 0.2462, 0.7428, 0.5604], ["O", 0.3979, 0.7458, 0.7916], ["O", 0.4824, 0.3547, 0.8201], ["O", 0.6855, 0.9369, 0.4643], ["O", 0.7824, 0.3217, 0.4517], ["O", 0.587, 0.7746, 0.4972], ["O", 0.7761, 0.6343, 0.6384], ["O", 0.6221, 0.2462, 0.9543], ["O", 0.6789, 0.0074, 0.9572], ["B", 0.4101, 0.1879, 0.6463], ["O", 0.6162, 0.1093, 0.4332], ["B", 0.888, 0.5361, 0.767], ["B", 0.8475, 0.929, 0.6079], ["B", 0.73, 0.3844, 0.7732], ["O", 0.7057, 0.2252, 0.8392], ["B", 0.1563, 0.0458, 0.5405], ["B", 0.4617, 0.3205, 0.4889], ["O", 0.0231, 0.9112, 0.6982], ["O", 0.6071, 0.6346, 0.4433], ["O", 0.1678, 0.5576, 0.8687], ["B", 0.3826, 0.4602, 0.9463], ["O", 0.2594, 0.8267, 0.4644], ["O", 0.9016, 0.9613, 0.7537], ["B", 0.6192, 0.0346, 0.4668], ["O", 0.0924, 0.9476, 0.5326], ["O", 0.2907, 0.4241, 0.8364], ["B", 0.6573, 0.6805, 0.8637], ["B", 0.9932, 0.3543, 0.8632], ["O", 0.8332, 0.4321, 0.7603], ["O", 0.1849, 0.0836, 0.9707], ["O", 0.43, 0.6415, 0.6991], ["O", 0.4665, 0.5545, 0.802], ["B", 0.3891, 0.1161, 0.8364], ["O", 0.0808, 0.3921, 0.8385], ["O", 0.2511, 0.5678, 0.4971], ["O", 0.8565, 0.9919, 0.574], ["O", 0.0095, 0.5355, 0.7672], ["O", 0.9555, 0.3608, 0.6031], ["O", 0.0048, 0.0651, 0.4707], ["O", 0.3723, 0.884, 0.983], ["O", 0.9833, 0.7812, 0.9437], ["B", 0.3439, 0.9132, 0.4618], ["B", 0.1803, 0.4546, 0.8475], ["O", 0.4444, 0.5038, 0.9157], ["B", 0.7244, 0.9696, 0.9228], ["B", 0.1464, 0.8172, 0.7789], ["B", 0.2431, 0.6458, 0.879], ["O", 0.9928, 0.1956, 0.9513], ["B", 0.9149, 0.1251, 0.4934], ["O", 0.6327, 0.7879, 0.8784], ["B", 0.0496, 0.5137, 0.6732], ["B", 0.2176, 0.5151, 0.4628], ["O", 0.6025, 0.5252, 0.6361], ["O", 0.6469, 0.3672, 0.5673], ["O", 0.2771, 0.7301, 0.6646], ["B", 0.7817, 0.2826, 0.8634], ["B", 0.271, 0.4198, 0.7331], ["O", 0.6708, 0.0752, 0.7934], ["B", 0.8896, 0.0909, 0.6596], ["O", 0.7881, 0.7594, 0.4743], ["O", 0.5562, 0.6739, 0.7525], ["B", 0.071, 0.8309, 0.5266], ["O", 0.5423, 0.0561, 0.4963], ["O", 0.4086, 0.6078, 0.6295], ["O", 0.4032, 0.2118, 0.4852], ["O", 0.3081, 0.1471, 0.6295], ["O", 0.8035, 0.2363, 0.581], ["B", 0.4975, 0.5356, 0.6171], ["O", 0.1384, 0.7445, 0.5418], ["O", 0.3943, 0.9303, 0.717], ["O", 0.4974, 0.7529, 0.9536], ["O", 0.854, 0.9861, 0.6431], ["O", 0.2415, 0.3667, 0.6969], ["B", 0.8915, 0.3319, 0.4676], ["O", 0.6621, 0.9901, 0.8886], ["O", 0.0938, 0.5736, 0.7038], ["O", 0.9066, 0.1935, 0.6402], ["O", 0.4144, 0.0994, 0.571], ["O", 0.9314, 0.8522, 0.4379], ["O", 0.0278, 0.8132, 0.7797], ["O", 0.8326, 0.6393, 0.7738], ["B", 0.2085, 0.6197, 0.9477], ["B", 0.2325, 0.1334, 0.9385], ["B", 0.3452, 0.6346, 0.5077], ["O", 0.2074, 0.4933, 0.7554], ["O", 0.7199, 0.2647, 0.7702], ["O", 0.1563, 0.1369, 0.5135], ["O", 0.4722, 0.0991, 0.8084], ["B", 0.0588, 0.2507, 0.9241], ["O", 0.924, 0.7501, 0.6686], ["B", 0.6897, 0.2557, 0.5718], ["B", 0.542, 0.6577, 0.7133], ["B", 0.372, 0.011, 0.9005], ["O", 0.2506, 0.4051, 0.4538], ["O", 0.8304, 0.9094, 0.9193], ["B", 0.5304, 0.4522, 0.8024], ["O", 0.2031, 0.7883, 0.8127], ["O", 0.8298, 0.8275, 0.8013], ["O", 0.3447, 0.0985, 0.9267], ["O", 0.971, 0.7989, 0.506], ["O", 0.2088, 0.0607, 0.5761], ["O", 0.1634, 0.1588, 0.4423], ["O", 0.2278, 0.6895, 0.9171], ["B", 0.6924, 0.8435, 0.494], ["O", 0.8859, 0.3247, 0.8475], ["O", 0.3282, 0.694, 0.8562], ["B", 0.3076, 0.8834, 0.7314], ["O", 0.4959, 0.3781, 0.4562], ["O", 0.3438, 0.7019, 0.5406], ["O", 0.4053, 0.3818, 0.9747], ["B", 0.4272, 0.8484, 0.9472], ["O", 0.6394, 0.4452, 0.932], ["O", 0.5144, 0.182, 0.626], ["O", 0.9109, 0.0866, 0.699], ["O", 0.8303, 0.0617, 0.5103], ["B", 0.9201, 0.8666, 0.7776], ["B", 0.6716, 0.6066, 0.6554], ["B", 0.6996, 0.1902, 0.8003], ["O", 0.3409, 0.0106, 0.4866], ["O", 0.1031, 0.8201, 0.6415], ["B", 0.1162, 0.1261, 0.4761], ["O", 0.7313, 0.6625, 0.8328], ["O", 0.6419, 0.4539, 0.7874], ["O", 0.4757, 0.3635, 0.5261], ["O", 0.9678, 0.421, 0.4601], ["B", 0.6708, 0.3255, 0.9294], ["O", 0.4274, 0.9038, 0.4332], ["O", 0.4116, 0.9025, 0.9125], ["O", 0.3618, 0.0247, 0.8612]]}, "structure_after_r2scan": {"lattice_angstrom": [[11.336, 0.0, 0.0], [0.0, 11.336, 0.0], [0.0, 0.0, 34.032]], "sites_fractional": [["Ga", 0.9894, 0.9928, 0.4158], ["Ga", 0.2602, 0.2983, 0.4258], ["Ga", 0.0115, 0.5005, 0.4164], ["Ga", 0.2257, 0.7375, 0.4192], ["Ga", 0.5004, 0.0069, 0.3997], ["Ga", 0.7179, 0.2297, 0.4115], ["Ga", 0.5011, 0.4999, 0.4171], ["Ga", 0.728, 0.7237, 0.4174], ["As", 0.1267, 0.3742, 0.3734], ["As", 0.3662, 0.1469, 0.3743], ["As", 0.1287, 0.8804, 0.3752], ["As", 0.3685, 0.6248, 0.3778], ["As", 0.6202, 0.3782, 0.3724], ["As", 0.8694, 0.122, 0.3749], ["As", 0.6315, 0.8647, 0.3715], ["As", 0.8754, 0.6227, 0.3774], ["Ga", 0.0001, 0.2483, 0.3334], ["Ga", 0.2543, 0.0065, 0.3337], ["Ga", 0.9996, 0.7535, 0.3344], ["Ga", 0.2495, 0.5004, 0.3331], ["Ga", 0.4975, 0.2518, 0.3315], ["Ga", 0.7515, 0.9966, 0.3318], ["Ga", 0.4959, 0.7453, 0.3333], ["Ga", 0.7532, 0.5004, 0.3332], ["As", 0.125, 0.125, 0.2915], ["As", 0.375, 0.375, 0.2915], ["As", 0.125, 0.625, 0.2915], ["As", 0.375, 0.875, 0.2915], ["As", 0.625, 0.125, 0.2915], ["As", 0.875, 0.375, 0.2915], ["As", 0.625, 0.625, 0.2915], ["As", 0.875, 0.875, 0.2915], ["Ga", 0.0, 0.0, 0.2498], ["Ga", 0.25, 0.25, 0.2498], ["Ga", 0.0, 0.5, 0.2498], ["Ga", 0.25, 0.75, 0.2498], ["Ga", 0.5, 0.0, 0.2498], ["Ga", 0.75, 0.25, 0.2498], ["Ga", 0.5, 0.5, 0.2498], ["Ga", 0.75, 0.75, 0.2498], ["As", 0.125, 0.375, 0.2082], ["As", 0.375, 0.125, 0.2082], ["As", 0.125, 0.875, 0.2082], ["As", 0.375, 0.625, 0.2082], ["As", 0.625, 0.375, 0.2082], ["As", 0.875, 0.125, 0.2082], ["As", 0.625, 0.875, 0.2082], ["As", 0.875, 0.625, 0.2082], ["Ga", 0.0, 0.25, 0.1666], ["Ga", 0.25, 0.0, 0.1666], ["Ga", 0.0, 0.75, 0.1666], ["Ga", 0.25, 0.5, 0.1666], ["Ga", 0.5, 0.25, 0.1666], ["Ga", 0.75, 0.0, 0.1666], ["Ga", 0.5, 0.75, 0.1666], ["Ga", 0.75, 0.5, 0.1666], ["As", 0.125, 0.125, 0.1249], ["As", 0.375, 0.375, 0.1249], ["As", 0.125, 0.625, 0.1249], ["As", 0.375, 0.875, 0.1249], ["As", 0.625, 0.125, 0.1249], ["As", 0.875, 0.375, 0.1249], ["As", 0.625, 0.625, 0.1249], ["As", 0.875, 0.875, 0.1249], ["Ga", 0.9973, 0.002, 0.0808], ["Ga", 0.255, 0.2454, 0.0817], ["Ga", 0.0003, 0.501, 0.0843], ["Ga", 0.2465, 0.7538, 0.084], ["Ga", 0.4991, 0.0026, 0.0827], ["Ga", 0.7494, 0.247, 0.0834], ["Ga", 0.5008, 0.4996, 0.0858], ["Ga", 0.7534, 0.7486, 0.0837], ["As", 0.1123, 0.3639, 0.0436], ["As", 0.3867, 0.1283, 0.0367], ["As", 0.1291, 0.8764, 0.0396], ["As", 0.3743, 0.6214, 0.0454], ["As", 0.6224, 0.3784, 0.0441], ["As", 0.8624, 0.1218, 0.0388], ["As", 0.6272, 0.8733, 0.0439], ["As", 0.8884, 0.6361, 0.0407], ["Ga", 0.9609, 0.2707, 0.9992], ["Ga", 0.2705, 0.9838, 0.9988], ["Ga", 0.0241, 0.7452, 0.9943], ["Ga", 0.2289, 0.5066, 0.0115], ["Ga", 0.5179, 0.26, 0.9955], ["Ga", 0.7522, 0.979, 0.997], ["Ga", 0.4898, 0.7575, 0.0073], ["Ga", 0.7833, 0.4755, 0.0126], ["O", 0.8947, 0.4413, 0.6769], ["O", 0.0009, 0.2814, 0.9041], ["O", 0.2633, 0.767, 0.5991], ["O", 0.1668, 0.8716, 0.7629], ["B", 0.2862, 0.6739, 0.8137], ["O", 0.3564, 0.1859, 0.6845], ["O", 0.6058, 0.6397, 0.679], ["O", 0.8666, 0.3863, 0.9809], ["B", 0.0026, 0.7952, 0.6656], ["B", 0.424, 0.0908, 0.4905], ["B", 0.5448, 0.3877, 0.5453], ["O", 0.3253, 0.1539, 0.8271], ["B", 0.6157, 0.8289, 0.8603], ["O", 0.5707, 0.8546, 0.8241], ["B", 0.0768, 0.5104, 0.7376], ["O", 0.5658, 0.1589, 0.5667], ["O", 0.5991, 0.5097, 0.8712], ["B", 0.3111, 0.28, 0.7019], ["O", 0.1377, 0.5985, 0.4384], ["B", 0.8119, 0.9752, 0.5332], ["B", 0.5531, 0.4627, 0.9044], ["O", 0.9128, 0.2575, 0.4959], ["B", 0.544, 0.6835, 0.4731], ["B", 0.766, 0.6498, 0.7909], ["O", 0.3424, 0.3303, 0.738], ["B", 0.2702, 0.066, 0.5896], ["B", 0.9361, 0.9413, 0.7157], ["O", 0.0089, 0.5156, 0.6328], ["O", 0.2695, 0.4901, 0.9555], ["B", 0.3439, 0.594, 0.6546], ["O", 0.7418, 0.8827, 0.5256], ["B", 0.1988, 0.7402, 0.632], ["B", 0.8378, 0.2436, 0.6184], ["O", 0.1496, 0.629, 0.9795], ["B", 0.888, 0.8342, 0.9467], ["B", 0.4692, 0.1322, 0.5877], ["B", 0.9198, 0.431, 0.6365], ["B", 0.5772, 0.9667, 0.8093], ["O", 0.4375, 0.6309, 0.4811], ["B", 0.3577, 0.2685, 0.8202], ["O", 0.1891, 0.1905, 0.9109], ["O", 0.7507, 0.2547, 0.9053], ["B", 0.4461, 0.6038, 0.772], ["O", 0.8235, 0.8084, 0.6003], ["B", 0.8231, 0.7264, 0.6299], ["B", 0.9044, 0.7984, 0.4707], ["O", 0.4645, 0.4465, 0.5678], ["O", 0.8754, 0.8791, 0.9845], ["B", 0.2459, 0.7477, 0.5602], ["O", 0.3671, 0.6879, 0.7843], ["O", 0.4687, 0.2954, 0.8069], ["O", 0.6838, 0.9388, 0.4609], ["O", 0.7703, 0.3213, 0.4508], ["O", 0.5881, 0.7742, 0.4931], ["O", 0.7431, 0.6374, 0.6271], ["O", 0.6372, 0.2169, 0.9627], ["O", 0.6683, 0.9755, 0.9515], ["B", 0.3587, 0.1464, 0.6467], ["O", 0.6098, 0.111, 0.4311], ["B", 0.8714, 0.4735, 0.7615], ["B", 0.8569, 0.9235, 0.6019], ["B", 0.7082, 0.3248, 0.7685], ["O", 0.6881, 0.1896, 0.8433], ["B", 0.1358, 0.0293, 0.5332], ["B", 0.4504, 0.3153, 0.4803], ["O", 0.0134, 0.8638, 0.6981], ["O", 0.5997, 0.6288, 0.4404], ["O", 0.1706, 0.4781, 0.8714], ["B", 0.3779, 0.4319, 0.9454], ["O", 0.2576, 0.8235, 0.4637], ["O", 0.8794, 0.9138, 0.7495], ["B", 0.6158, 0.035, 0.4641], ["O", 0.0789, 0.9374, 0.5157], ["O", 0.2818, 0.3572, 0.8293], ["B", 0.6412, 0.6101, 0.8537], ["B", 0.9863, 0.2917, 0.8645], ["O", 0.8181, 0.3674, 0.7609], ["O", 0.1999, 0.0241, 0.9537], ["O", 0.4075, 0.5689, 0.6879], ["O", 0.4432, 0.4976, 0.7903], ["B", 0.3877, 0.051, 0.8265], ["O", 0.0769, 0.319, 0.8396], ["O", 0.2448, 0.5827, 0.4979], ["O", 0.866, 0.9907, 0.5689], ["O", 0.9932, 0.4704, 0.7615], ["O", 0.8736, 0.3565, 0.6102], ["O", 0.9972, 0.095, 0.464], ["O", 0.3819, 0.8702, 0.9821], ["O", 0.9779, 0.7561, 0.9433], ["B", 0.3408, 0.911, 0.461], ["B", 0.1773, 0.3813, 0.8466], ["O", 0.433, 0.4722, 0.9125], ["B", 0.7072, 0.9192, 0.9191], ["B", 0.1109, 0.787, 0.7859], ["B", 0.2335, 0.5793, 0.8757], ["O", 0.0602, 0.206, 0.9651], ["B", 0.9095, 0.14, 0.4907], ["O", 0.6291, 0.7148, 0.8724], ["B", 0.9904, 0.5189, 0.6736], ["B", 0.1987, 0.5252, 0.4663], ["O", 0.5796, 0.5178, 0.6211], ["O", 0.649, 0.3465, 0.561], ["O", 0.249, 0.6661, 0.659], ["B", 0.7722, 0.2394, 0.8664], ["B", 0.2495, 0.4054, 0.7276], ["O", 0.6828, 0.0199, 0.8036], ["B", 0.8983, 0.0689, 0.6602], ["O", 0.7858, 0.7572, 0.4692], ["O", 0.522, 0.6295, 0.7418], ["B", 0.0663, 0.818, 0.5205], ["O", 0.5391, 0.0539, 0.494], ["O", 0.3695, 0.5446, 0.6188], ["O", 0.3966, 0.2087, 0.4878], ["O", 0.2633, 0.096, 0.6287], ["O", 0.7437, 0.1946, 0.5994], ["B", 0.473, 0.5031, 0.6037], ["O", 0.1357, 0.753, 0.5441], ["O", 0.3268, 0.8907, 0.7116], ["O", 0.4997, 0.7308, 0.9538], ["O", 0.8823, 0.9699, 0.6378], ["O", 0.2206, 0.3576, 0.6904], ["B", 0.8771, 0.3415, 0.4677], ["O", 0.6374, 0.919, 0.8859], ["O", 0.057, 0.5661, 0.7022], ["O", 0.8969, 0.1814, 0.6462], ["O", 0.3746, 0.0803, 0.5693], ["O", 0.9389, 0.8587, 0.439], ["O", 0.9925, 0.7774, 0.7879], ["O", 0.8201, 0.5816, 0.7631], ["B", 0.2055, 0.594, 0.9456], ["B", 0.2486, 0.0956, 0.9264], ["B", 0.3413, 0.6483, 0.5058], ["O", 0.1934, 0.4882, 0.7482], ["O", 0.6995, 0.2057, 0.7733], ["O", 0.1425, 0.1336, 0.5127], ["O", 0.4783, 0.0339, 0.8009], ["B", 0.0827, 0.2265, 0.9271], ["O", 0.9004, 0.7302, 0.6605], ["B", 0.656, 0.236, 0.5761], ["B", 0.5114, 0.6126, 0.7027], ["B", 0.372, 0.9643, 0.892], ["O", 0.2056, 0.4091, 0.4618], ["O", 0.8147, 0.862, 0.9162], ["B", 0.5072, 0.3954, 0.7884], ["O", 0.1721, 0.7113, 0.8086], ["O", 0.7865, 0.7686, 0.7889], ["O", 0.3594, 0.0702, 0.9113], ["O", 0.9714, 0.7662, 0.502], ["O", 0.1745, 0.022, 0.571], ["O", 0.1785, 0.167, 0.443], ["O", 0.2128, 0.6424, 0.9102], ["B", 0.6938, 0.8432, 0.4893], ["O", 0.8775, 0.2698, 0.8488], ["O", 0.3106, 0.6233, 0.8488], ["B", 0.2517, 0.8776, 0.7369], ["O", 0.4276, 0.3648, 0.4435], ["O", 0.344, 0.7187, 0.5382], ["O", 0.4039, 0.3506, 0.972], ["B", 0.4253, 0.8224, 0.9462], ["O", 0.6203, 0.4009, 0.9305], ["O", 0.4622, 0.1634, 0.6266], ["O", 0.9167, 0.0503, 0.6993], ["O", 0.8319, 0.0651, 0.5065], ["B", 0.8868, 0.8201, 0.7744], ["B", 0.6407, 0.5991, 0.6431], ["B", 0.6907, 0.1407, 0.8062], ["O", 0.3372, 0.0069, 0.4864], ["O", 0.091, 0.7875, 0.6386], ["B", 0.1142, 0.1379, 0.4735], ["O", 0.6977, 0.5954, 0.8185], ["O", 0.6136, 0.3984, 0.7696], ["O", 0.5202, 0.3727, 0.5062], ["O", 0.9472, 0.4343, 0.4597], ["B", 0.6697, 0.2882, 0.9326], ["O", 0.4233, 0.9039, 0.4321], ["O", 0.3946, 0.8591, 0.9099], ["O", 0.3609, 0.9609, 0.8521]]}, "definitions": "The barrier for holes is the channel's valence edge less the insulator's, and that for electrons is the insulator's conduction edge less the channel's. By our own rule, the glass's valence edge passes over one filled level for every 20 anions, which in oxides usually puts it 0.2 to 0.7 eV under the highest, and with nitrogen can put it further. Its conduction edge passes over up to as many empty levels that are spread over fewer than ten atoms.", "run_times": ["r²SCAN and HSE06 on the channel's crystal in our DFT code (8 atoms): 46 s on 16 vCPUs (Intel Xeon).", "melt, quench and vibrations of the glass with PET-MAD, 6 runs (130 atoms): 1,594 to 1,760 s each on 4 vCPUs (Intel Xeon).", "r²SCAN relaxation of the glass in our DFT code, 6 runs (130 atoms): 505 to 1,236 s each on 16 vCPUs (AMD EPYC, Intel Xeon).", "levels of the glass in our DFT code, once with HSE06 and twice with dielectric-dependent PBE0, 6 runs (130 atoms): 222 to 370 s each on 16 vCPUs (AMD EPYC, Intel Xeon).", "melt and quench of the insulator on the channel with PET-MAD, 9 runs (265 atoms): 670 to 4,117 s each on 16 vCPUs (AMD EPYC, Intel Xeon).", "r²SCAN relaxation of the stack in our DFT code, 9 runs (265 atoms): 234 to 648 s each on 16 vCPUs (AMD EPYC, Intel Xeon).", "melt and quench of the insulator on the channel with PET-MAD, with no result as it passed its time limit: 21,604 s on 16 vCPUs (AMD EPYC)."]}